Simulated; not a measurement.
{"formula": "BaLa2Ge2S8", "space_group": "Cc", "property": "spin–orbit splittings at the band edges", "method": {"name": "r²SCAN with spin–orbit coupling", "program": "dft", "known_error": "In our tests on 11 semiconductors with no atom heavier than tellurium, r²SCAN's split-off energies were typically 5% under the measured ones (in Carrier and Wei, arXiv:cond-mat/0403409), while its gaps are usually too narrow, and its spin splittings have had only one test against measurement (Sakano et al., arXiv:1205.3005)."}, "notes": ["The bands, and so the gap, were made self-consistent with spin–orbit coupling, with no atom moved.", "Coordinates of k are in the reciprocal axes of the conventional cell.", "The remaining notes are on the crystal's structure and ground state.", "The gap in r²SCAN+rVV10 is typically 20 to 30% too narrow, by our tests."], "values": {"r²SCAN_gap_without_the_coupling_eV": 2.72, "r²SCAN_gap_with_the_coupling_eV": 2.72, "valence_top_at": "near k = (0.38, 0.5, −0.12)", "conduction_bottom_at": "near k = (0.85, 0, −0.27)", "valence_spin_splitting_meV": 14, "valence_spin_splitting_coefficient_α_eV_Å": 0.08, "conduction_spin_splitting_meV": 0}, "structure": {"cell": {"a": 15.631, "b": 9.332, "c": 10.44, "beta": 118.52}, "sites": [["Ba", "4a", 0, 0.0735, 0], ["La", "4a", 0.1746, 0.4432, 0.4849], ["La", "4a", 0.3308, 0.0963, 0.9884], ["Ge", "4a", 0.0888, 0.2669, 0.7224], ["Ge", "4a", 0.2599, 0.2366, 0.2578], ["S", "4a", 0.0034, 0.4057, 0.7897], ["S", "4a", 0.0091, 0.2712, 0.4793], ["S", "4a", 0.1091, 0.0548, 0.8222], ["S", "4a", 0.1165, 0.3358, 0.1798], ["S", "4a", 0.2393, 0.3506, 0.796], ["S", "4a", 0.2626, 0.0134, 0.19], ["S", "4a", 0.33, 0.2366, 0.5006], ["S", "4a", 0.3367, 0.3661, 0.1636]], "relaxed_in": "r²SCAN+rVV10", "starting_structure": "a guess, made by putting other elements into another crystal's structure, and relaxing or resizing it with learned potentials"}, "ground_state": {"method": "r²SCAN+rVV10", "program": "dft", "energy_above_hull_meV_per_atom": 0, "magnetic_order": "none"}, "notes_on_the_results": {"notes": ["Without the coupling, neither edge is a threefold level that lies clear of the other bands, so no split-off energy is given.", "Spins at the valence edge: the band's two branches lie 14 meV apart. The edge lies 0.124 Å⁻¹ from the zone-boundary point k = (0.5, 0.5, 0), where time reversal makes them meet, and 8.6 meV higher than the band there. Near that point they part by 2αk, with a linear coefficient α of 0.08 eV Å roughly along [2 −1 2] and under 0.05 across it. The spins mix Rashba's pattern with a radial one. Their component along any one axis makes up at most 87% of their squared length, with each direction of k weighted by its splitting squared. The points that are equivalent to it, or nearly, have other axes, and over them all the share is 84%. Rashba's pattern makes up 26% of the spins' squared length, with the same weights.", "Spins at the conduction edge: the band's two branches lie within 1 meV of each other. The edge lies 0.138 Å⁻¹ from the zone-boundary point k = (1, 0, −0.5), where time reversal makes them meet, and 94 meV lower than the band there. That is more than the splitting, so the edge has been moved by something else, and no linear coefficient describes it."]}, "run_times": {"this_property": ["r²SCAN single point (26 atoms, 16 k-points): 20 s on 4 vCPUs (AMD EPYC).", "r²SCAN single point (26 atoms, 60 k-points): 22 s on 16 vCPUs (AMD EPYC).", "r²SCAN single point with band energies, 4 runs (26 atoms, 16 k-points): from 13 s (bands at 9 k-points) to 73 s (bands at 51 k-points) on 16 vCPUs, summing to 2.8 min.", "r²SCAN+SOC single point with band energies (26 atoms, 16 k-points, with a search for the band edges over many further k-points): 2.8 min on 16 vCPUs (AMD EPYC).", "Together these used 97 vCPU-minutes."]}}